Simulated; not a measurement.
{"formula": "CaSnO3", "space_group": "Cmcm", "property": "refractive index and optical absorption", "method": {"name": "r²SCAN by independent particles, moved to HSE06's gap, without excitons, local fields, phonons or spin–orbit coupling", "program": "dft", "known_error": "In our tests on 54 crystals with direct gaps over 1.2 eV, it missed the refractive index measured below the gap by 3% on average, while Abbe numbers were about a quarter too high, and absorption near the edge was often only half the measured."}, "notes": ["The remaining notes are on the crystal's structure and ground state.", "The gap in r²SCAN is typically 20 to 30% too narrow, by our tests."], "structure": {"cell": {"a": 3.124, "b": 10.351, "c": 7.534}, "sites": [["Ca", "4c", 0, 0.2571, 0.25], ["Sn", "4a", 0, 0, 0], ["O", "4c", 0, 0.9218, 0.25], ["O", "8f", 0, 0.3699, 0.5558]], "relaxed_in": "r²SCAN", "starting_structure": "a calculated one from the Open Quantum Materials Database"}, "values": {"refractive_index_at_long_wavelengths": 1.92, "electronic_permittivity": 3.69, "refractive_index_at_589_nm": 1.95, "refractive_index_at_589_nm_by_polarisation": {"along a": 1.99, "along b": 1.96, "along c": 1.92}, "birefringence_at_long_wavelengths": 0.067, "birefringence_at_589_nm": 0.069, "abbe_number": 39, "onset_of_direct_absorption_at_1_per_μm_eV": 4.41, "onset_above_band_gap_eV": 0.08, "onset_of_direct_absorption_at_10_per_μm_eV": 5.31, "direct_absorption_at_589_nm_per_μm": 0, "efficiency_of_an_ideal_solar_cell_0.5_μm_thick_by_direct_absorption_percent": 0.0}, "ground_state": {"method": "r²SCAN", "program": "dft", "energy_above_hull_meV_per_atom": 33, "magnetic_order": "none"}, "notes_on_the_results": {"notes": ["Every transition is moved up by 1.00 eV, which makes the least direct gap 4.33 eV, as in HSE06. That is also its band gap.", "The transition across r²SCAN's least direct gap, at Γ, is allowed: its Kane energy 2|p|²/m is 1.81 eV, as a mean over polarisations (0.00 along a, 0.00 along b and 5.4 along c).", "Some polarisation reaches 1 per μm at 4.34 eV, and at 4.74 eV all of them do, a spread of 0.40 eV. By axis, it is first reached at 4.57 eV along a, 4.74 eV along b and 4.34 eV along c.", "Up to 11 eV, the mean ε₂, smoothed, has a peak of 5.7 at 9.9 eV.", "The onsets share the error of HSE06's gap. In our tests on crystals other than halides to which it gave 4 to 6 eV, HSE06 missed 14 measured band gaps by 0.4 eV on average, nearly always too narrow, and 28 edges of absorption by as much, either way.", "The remaining notes are on the crystal's structure and ground state.", "The crystal lies 33 meV per atom above another structure of this formula, a measured one (COD 9015404) in space group Pnma."]}, "run_times": {"this_property": ["HSE06 single point with band energies (10 atoms, 48 k-points, bands at 2 k-points): 10 s on 16 vCPUs (AMD EPYC).", "r²SCAN single point with independent-particle optics, 2 runs (10 atoms, 144 k-points): 11 s (1 k-point for the optics, 26 empty bands) and 1.9 min (39 empty bands) on 4 vCPUs (AMD EPYC).", "Together these used 11 vCPU-minutes."]}}